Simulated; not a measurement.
{"formula": "AlOF", "space_group": "Pmmn", "property": "band gap", "method": {"name": "HSE06, without phonons or spin–orbit coupling, but for the values that name the coupling", "program": "dft"}, "notes": ["Coordinates of k are in the reciprocal axes of the conventional cell."], "caution": "The crystal's structure or ground state is in some doubt; see the notes after the results.", "values": {"band_gap_eV": 7.72, "gap_type": "direct", "valence_top_at": "Γ", "conduction_bottom_at": "Γ", "least_direct_gap_eV": 7.72, "band_gap_with_spin_orbit_eV": 7.72}, "structure": {"origin_choice": 2, "cell": {"a": 2.84, "b": 3.638, "c": 5.653}, "sites": [["Al", "2a", 0.25, 0.25, 0.1479], ["O", "2b", 0.25, 0.75, 0.0878], ["F", "2b", 0.25, 0.75, 0.6483]], "relaxed_in": "r²SCAN+rVV10", "starting_structure": "a calculated one from the Alexandria database"}, "ground_state": {"method": "r²SCAN+rVV10", "program": "dft", "energy_above_hull_meV_per_atom": 73, "band_gap_eV": 6.6, "magnetic_order": "none"}, "notes_on_the_results": {"notes": ["The valence bands are as high at the zone-boundary point k = (0, 0, 0.5), to within 0.01 eV.", "Spin–orbit coupling doesn't change the gap in r²SCAN on this structure, and so is taken not to change HSE06's.", "The remaining notes are on the crystal's structure and ground state.", "Another structure of this formula, one from the Materials Project in space group Pnma, lies 30 meV per atom below the crystal."], "on_the_method": {"known_error": "In our tests on 19 crystals other than halides to which it gave over 6 eV, HSE06 missed the measured gap, mostly an edge of absorption, by 0.65 eV on average, and was usually too narrow."}}, "run_times": {"this_property": ["HSE06 single point with band energies (6 atoms, 108 k-points, bands at 1 k-point): 8 s on 16 vCPUs (AMD EPYC).", "r²SCAN single point, 2 runs (6 atoms): 6 s (144 k-points) and 8 s (630 k-points) on 4 vCPUs (Intel Xeon).", "r²SCAN single point with band energies, 2 runs (6 atoms, 144 k-points): 5 s (bands at 15 k-points) and 6 s (bands at 170 k-points) on 4 vCPUs (Intel Xeon).", "r²SCAN+SOC single point with band energies (6 atoms, 144 k-points, with a search for the band edges over many further k-points): 4 s on 16 vCPUs (AMD EPYC).", "Together these used 4.9 vCPU-minutes.", "Of these, the runs added for a study of the band edges with spin–orbit coupling (methods run: r²SCAN, r²SCAN+SOC) used 2.7 vCPU-minutes.", "A calculation may also rest on runs that weren't added for it."]}}